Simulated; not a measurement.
{"formula": "CaMgPt", "space_group": "P-62m", "property": "electric field gradients and quadrupole couplings", "method": {"name": "r²SCAN", "program": "dft", "known_error": "These runs use's own PAW data, which differ from the ground state's."}, "notes": ["The gradients are for atoms at rest. Vzz is the tensor's principal value of largest size. A coupling is the size of eQVzz/h, for the isotope's tabulated quadrupole moment Q (Stone, IAEA, INDC(NDS)-0833, 2021). A site's number counts its element's sites in the structure's order.", "Spin–orbit coupling is left out, which can move the gradients at and beside Pt. In our tests it moved some heavy elements' by next to nothing, and Bi's in Bi₂Se₃ by over half."], "caution": "Some of these results are doubtful; see the notes after them.", "structure": {"cell": {"a": 7.269, "c": 4.241}, "sites": [["Ca", "3f", 0.414, 0, 0], ["Mg", "3g", 0.7558, 0, 0.5], ["Pt", "1a", 0, 0, 0], ["Pt", "2d", "1/3", "2/3", 0.5]], "relaxed_in": "r²SCAN", "starting_structure": "a calculated one from the Open Quantum Materials Database"}, "values": {"sites": {"Ca": {"Vzz_1e21_V_per_m2": -1.19, "asymmetry": 0.16, "isotope": "43Ca", "quadrupole_coupling_size_MHz": 1.17, "highest_NQR_line_MHz": 0.251}, "Mg": {"Vzz_1e21_V_per_m2": -0.72, "asymmetry": 0.55, "isotope": "25Mg", "quadrupole_coupling_size_MHz": 3.48, "highest_NQR_line_MHz": 0.991}, "Pt1": {"Vzz_1e21_V_per_m2": -1.76, "asymmetry": 0.0, "Vzz_axis": "along c"}, "Pt2": {"Vzz_1e21_V_per_m2": 14.5, "asymmetry": 0.0, "Vzz_axis": "along c"}}}, "ground_state": {"method": "r²SCAN", "program": "dft", "energy_above_hull_meV_per_atom": 10, "magnetic_order": "none"}, "notes_on_the_results": {"notes": ["At Pt1, a coarser mesh of k-points changes the gradient by 21%.", "By Löwdin's projections in the DFT code, Pt1's d orbitals hold 9.42 electrons, and dxy + dx²−y² − (dxz + dyz)/2 − dz² is −0.02, with z along the axis of Vzz; Pt2's d orbitals hold 9.36 electrons, and dxy + dx²−y² − (dxz + dyz)/2 − dz² is +0.01, with z along the axis of Vzz. These counts move charge from anions to cations, so they compare only between sites with like neighbours, and to about 0.03 electron. A positive imbalance makes Vzz more positive, but uneven p orbitals, which aren't counted, often outweigh it.", "The gradient at Pt1 and Pt2 is what is left of large parts that cancel.", "At Ca and Mg, a coarser mesh of k-points may change the gradient by up to a quarter, or by 0.04 × 10²¹ V/m² where it is small.", "We haven't compared a gradient at Pt1 and Pt2 with measurement, so the known error doesn't cover it.", "The remaining notes are on the crystal's structure and ground state.", "The crystal lies 10 meV per atom above another structure of this formula, one built by analogy with a form of CaMgPd, in space group Pnma."]}, "run_times": {"this_property": ["r²SCAN single point with electric field gradients (9 atoms, 2,736 k-points): 2.4 min on 4 vCPUs (Intel Xeon).", "r²SCAN single point with electric field gradients on a coarser k-mesh as a check (9 atoms, 1,215 k-points): 64 s on 4 vCPUs (Intel Xeon).", "r²SCAN single point (9 atoms, 588 k-points): 25 s on 4 vCPUs (AMD EPYC).", "Together these used 16 vCPU-minutes."]}}